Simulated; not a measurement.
{"formula": "Mg2Pd6H", "space_group": "Fm-3m", "property": "Bader charges", "method": {"name": "r²SCAN, with Bader's analysis of the density", "program": "our DFT code", "known_error": "In our tests on over 100 crystals, our DFT code's and VASP's mean charges of an element differed by 0.01 e in the median, and by about 0.3 e at most, in perchlorates, where our DFT code's match a calculation with all the electrons."}, "notes": ["A Bader charge is not an oxidation state: in a salt it's usually smaller, and in an alloy it also counts how the atoms share the space.", "Our own script averages the atoms' charges, and gives any maximum of the density on a bond between two like atoms of a non-metal or metalloid to those atoms.", "Electrons between the atoms, as in an electride, count as an atom's unless the density has a maximum there."], "values": {"mean_charges_e": {"Mg": 1.62, "Pd": -0.53, "H": -0.08}, "mean_basin_volumes_Å3": {"Mg": 5.5, "Pd": 18.4, "H": 2.7}}, "structure": {"cell": {"a": 7.919}, "sites": [["Mg", "8c", 0.25, 0.25, 0.25], ["Pd", "24e", 0.2519, 0, 0], ["H", "4a", 0, 0, 0]], "relaxed_in": "r²SCAN", "starting_structure": "a calculated one from the Alexandria database"}, "ground_state": {"method": "r²SCAN", "program": "our DFT code", "energy_above_hull_meV_per_atom": 5, "magnetic_order": "none"}, "run_times": {"this_property": ["Our DFT code, r²SCAN single point with Bader charges (9 atoms, 9×9×9 k-mesh): 10 s on 4 vCPUs (Intel Xeon)."]}}